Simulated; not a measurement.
{"formula": "LaNiRh2", "space_group": "R-3m", "property": "Bader charges", "method": {"name": "r²SCAN, with Bader's analysis of the density", "program": "our DFT code", "known_error": "In our tests on over 100 crystals, our DFT code's and VASP's mean charges of an element differed by 0.01 e in the median, and by about 0.3 e at most, in perchlorates, where our DFT code's match a calculation with all the electrons."}, "notes": ["Sites are numbered by element in the order of the structure's list, and are given only where an element's atoms differ by 0.05 e or more.", "A Bader charge is not an oxidation state: in a salt it's usually smaller, and in an alloy it also counts how the atoms share the space.", "Our own script averages the atoms' charges, and gives any maximum of the density on a bond between two like atoms of a non-metal or metalloid to those atoms.", "Electrons between the atoms, as in an electride, count as an atom's unless the density has a maximum there."], "values": {"mean_charges_e": {"La": 1.42, "Ni": -0.14, "Rh": -0.64}, "charges_of_unlike_sites_e": {"La1": 1.55, "La2": 1.35, "Ni1": -0.3, "Ni2": -0.06}, "mean_basin_volumes_Å3": {"La": 19.6, "Ni": 13.0, "Rh": 17.8}}, "structure": {"cell": {"a": 5.333, "c": 24.935}, "sites": [["La", "3a", 0, 0, 0], ["La", "6c", 0, 0, 0.1393], ["Ni", "3b", 0, 0, 0.5], ["Ni", "6c", 0, 0, 0.3329], ["Rh", "18h", 0.1663, 0.8337, 0.4134]], "relaxed_in": "r²SCAN", "starting_structure": "a calculated one from the Open Quantum Materials Database"}, "ground_state": {"method": "r²SCAN", "program": "our DFT code", "energy_above_hull_meV_per_atom": 35, "magnetic_order": "none"}, "run_times": {"this_property": ["Our DFT code, r²SCAN single point with Bader charges (12 atoms, 500 k-points): 63 s on 4 vCPUs (Intel Xeon)."]}}